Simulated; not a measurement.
{"formula": "CoNb3S6", "space_group": "P6_322", "property": "surface energy and work function", "of": {"face": "(1 0 -1 0)", "terminations": ["Nb2S4, with CoNb2S4 at 1.67 Å beneath it as cut", "CoNb2S4, with CoNb2S4 at 1.68 Å beneath it as cut"]}, "method": {"name": "r²SCAN on a slab", "program": "dft", "known_error": "In our r²SCAN tests on four faces of Fe and Ni, work functions were 0.25 to 1.0 eV too low, and Fe's mean surface energy matched measurement; other magnets' are untested."}, "notes": ["The slab was started in the crystal's magnetic order, and no other was tried at the face.", "The surface stress is rough: in our test on one face of a metal, it went from 0.8 to 1.9 N/m with the mesh and the thickness.", "The moments are sizes, for each element's outermost atoms, however deep those lie. Each is within a sphere whose radius is about 0.4 of its atom's shortest bond, so a change in that bond at the face changes the value by that alone.", "The cut breaks 11.5 Nb–Nb (3.35 to 3.36 Å), 11.5 Nb–S (2.48 to 2.49 Å) and 2.9 Co–S (2.40 Å) bonds per nm², for the two new faces together.", "The slab's two sides differ, so its energy and stress are their means, and any pair of numbers is in the order of the terminations.", "The slab is bare and stoichiometric. A learned potential (PET-OMat) chose its cut and starting positions, from which r²SCAN relaxed it, with its middle held. A reconstruction may have been missed, and no other thickness was tried.", "The remaining notes are on the crystal's structure and ground state.", "Without a U, r²SCAN can turn an insulating sulfide or selenide with moments into a metal, as r²SCAN did GaV₄S₈ in our tests, though most such metals had no gap in HSE06 either.", "r²SCAN can give a metal moments that are too large, or that the real one lacks, and can choose the wrong order."], "caution": "The crystal's structure or ground state is in some doubt; see the notes after the results.", "values": {"mean_surface_energy_J_per_m2": 1.47, "work_function_eV": [4.37, 4.5], "mean_tensile_surface_stress_averaged_over_directions_N_per_m": -0.2, "outer_atoms_move_out_from_slab_middle_A": [{"S": 0.0, "Nb": -0.26}, {"S": {"least": 0.04, "greatest": 0.24}, "Co": -0.34, "Nb": -0.31}], "moment_within_spheres_of_topmost_atoms_μB": [{"Co": 1.92}, {"Co": 1.66}], "their_moment_within_spheres_in_the_crystal_μB": [{"Co": 2.09}, {"Co": 2.09}]}, "structure": {"cell": {"a": 5.802, "c": 11.982}, "sites": [["Co", "2c", "1/3", "2/3", 0.25], ["Nb", "2a", 0, 0, 0], ["Nb", "4f", "1/3", "2/3", 0.5019], ["S", "12i", 0.0015, 0.3336, 0.3701]], "relaxed_in": "r²SCAN", "starting_structure": "a calculated one from the Materials Project", "slab": {"atoms": 80, "thickness_A": 20.1, "surface_cell": {"a": 5.8, "b": 11.98, "gamma": 90.0}}}, "ground_state": {"method": "r²SCAN", "program": "dft", "energy_above_hull_meV_per_atom": 0, "magnetic_order": "antiferromagnetic"}, "notes_on_the_results": {"notes": ["Another cut of this face gives 1.45 J/m².", "The remaining notes are on the crystal's structure and ground state.", "In its magnetic order, a distortion shifts atoms by up to 0.01 Å, which is averaged out in the structure that is given."]}, "run_times": {"this_property": ["The learned potential PET-OMat, first guess at the structure, which DFT may not use (40 atoms): 12 s on 4 vCPUs (AMD EPYC).", "The learned potential PET-OMat, screening and relaxations of candidate slabs, 5 runs: from 10 s (at most 96 atoms) to 4.0 min (at most 152 atoms, 3 faces) on 16 vCPUs, summing to 10 min.", "r²SCAN relaxation in a fixed cell, 4 runs (28 k-points, spin-polarised, cell with vacuum): from 2.0 min (40 atoms, 4 steps) to 12 min (80 atoms, 11 steps) on 16 vCPUs (AMD EPYC), summing to 25 min.", "r²SCAN relaxation in a fixed cell, 2 runs (120 atoms, 12 k-points, spin-polarised, cell with vacuum): 8.0 min (7 steps) and 41 min (23 steps) on 32 vCPUs (AMD EPYC).", "r²SCAN single point, 7 runs (spin-polarised): from 2.2 min (40 atoms, 60 k-points, cell with vacuum) to 11 min (80 atoms, 50 k-points, cell with vacuum) on 16 vCPUs (AMD EPYC), summing to 35 min.", "r²SCAN single point, 2 runs (120 atoms, 25 k-points, spin-polarised, cell with vacuum): 8.4 to 9.2 min each on 32 vCPUs (AMD EPYC).", "Together these used 54 vCPU-hours.", "These runs were for 6 cuts of its faces together."]}}